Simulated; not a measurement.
{"formula": "RbLiMnCl4", "space_group": "P2_1/m", "property": "relaxed structure and formation energy", "method": {"name": "r²SCAN+U+rVV10 (U = 1.7 eV on Mn)", "program": "dft", "known_error": "On oxides and halides with a U in our tests, it missed measured formation enthalpies by 0.03 eV per atom and volumes by 2% on average. Its competing phases and elements may have used any of our builds. Put on one zero, their energies agreed within 0.13 meV per atom in nine of ten, but about one magnetic run in fifty ended in another state."}, "notes": ["The hull is built from a list of measured and predicted phases of these elements, in the same method. Most of those were relaxed by a learned potential and then loosely by DFT, which in a few left the potential's cell as it was.", "The energies of the metals with a U, and of O₂, F₂ and Cl₂, each have a shift that is fitted to measured formation enthalpies.", "A label such as Cl1 counts that element's sites, in the structure's order.", "The formation energy is relative to bcc Rb, bcc Li, Mn's fitted energy and Cl₂'s fitted energy.", "Our list of phases has no other structure of this formula, so none was compared.", "In our tests on five chlorides and bromides, the gap in r²SCAN with a U was up to 1.5 eV too narrow.", "r²SCAN+U+rVV10 can choose the wrong magnetic order, or give one to a crystal that really has none."], "caution": "Some of these results are doubtful; see the notes after them.", "values": {"formation_energy_eV_per_atom": -1.891, "energy_above_hull_meV_per_atom": 82, "band_gap_eV": 4.77, "gap_is_direct": false, "least_direct_gap_eV": 4.81, "density_g_per_cm3": 2.83, "volume_Å3_per_atom": 24.28, "magnetic_order": "antiferromagnetic", "kind_of_order_is_decided_in_this_method": true, "net_moment_μB_per_formula_unit": 0.0, "dimensions_of_bonding": 3, "is_polar": false, "nearest_neighbours_Å": {"Li–Cl": 2.24, "Mn–Cl": 2.41, "Rb–Cl": 3.12}, "neighbours": {"Rb": "9 Cl at 3.12 to 3.61 Å and 1 Li at 3.45 Å", "Li": "4 Cl (1 at 2.24, 1 at 2.28 and 2 at 2.37 Å) [LiCl₄ tetrahedron, angles 91 to 119°]", "Mn": "6 Cl at 2.41 to 2.76 Å [MnCl₆ trigonal prism]", "Cl1": "1 Li at 2.24 Å, 1 Mn at 2.41 Å and 1 Rb at 3.12 Å", "Cl2": "1 Li at 2.28 Å, 1 Mn at 2.72 Å and 4 Rb (3 at 3.50 and 1 at 3.61 Å)", "Cl3": "1 Li at 2.37 Å, 2 Mn at 2.51 and 2.76 Å and 2 Rb at 3.39 and 3.40 Å"}, "shortest_distances_of_other_pairs_Å": {"Li–Mn": 3.26}, "lowest_mixture_of_other_formulas": [{"formula": "RbMnCl3", "space_group": "P6_3/mmc", "share_of_atoms": 0.714, "formation_energy_eV_per_atom": -1.933, "structure_is_from": "the Materials Project"}, {"formula": "LiCl", "space_group": "Fm-3m", "share_of_atoms": 0.286, "formation_energy_eV_per_atom": -2.07, "structure_is_from": "the Materials Project"}], "energy_above_that_mixture_meV_per_atom": 82}, "structure": {"cell": {"a": 6.242, "b": 6.744, "c": 8.171, "beta": 98.8}, "sites": [["Rb", "2e", 0.2093, 0.25, 0.0623], ["Li", "2e", 0.3569, 0.25, 0.6728], ["Mn", "2e", 0.8336, 0.25, 0.5575], ["Cl", "2e", 0.4627, 0.25, 0.4225], ["Cl", "2e", 0.6767, 0.25, 0.8508], ["Cl", "4f", 0.0981, -0.0009, 0.6975]], "relaxed_in": "r²SCAN+U+rVV10 (U = 1.7 eV on Mn)", "before_relaxation": {"source": "a calculated one from the Alexandria database", "space_group": "P2_1/m", "cell": {"a": 6.275, "b": 7.889, "c": 8.779, "beta": 102.94}, "sites": [["Rb", "2e", 0.2265, 0.25, 0.1011], ["Li", "2e", 0.3064, 0.25, 0.6786], ["Mn", "2e", 0.8051, 0.25, 0.6771], ["Cl", "2e", 0.4954, 0.25, 0.4727], ["Cl", "2e", 0.627, 0.25, 0.8925], ["Cl", "4f", 0.0638, 0.0283, 0.7291]]}}, "notes_on_the_results": {"notes": ["DFT reaches this structure both by itself and after a learned potential has taken the relaxation's first steps. No distortion of lower symmetry was looked for, except any that an order of spins or orbitals brings, so the crystal may be unstable against one.", "The crystal's relaxation moved far from the starting structure.", "Through its 4 Cl, Li shares edges with 2 Mn, and corners with 2 Mn. Through its 6 Cl, Mn shares edges with 2 Li and 2 Mn, and corners with 2 Li. That count leaves out Rb.", "Occupations of the d shells' natural orbitals, out of 1 for each spin, with U = 1.7 eV on Mn: Mn, majority 1.00 × 4, 0.99 and minority 0.08, 0.07, 0.03 × 2, 0.02.", "The band gap is indirect, from Γ to a point near k = (0.47, 0, −0.24). The least direct gap lies at the zone-boundary point k = (0.5, 0, −0.5). Here k is in the reciprocal axes of the conventional cell."]}, "run_times": {"relaxation_and_ground_state": ["The learned potential PET-OMat, first guess at the structure, which DFT may not use (14 atoms): 11 s on 4 vCPUs (AMD EPYC).", "r²SCAN+U+rVV10 single point, 6 runs (14 atoms, spin-polarised): from 18 s to 32 s (both of those: 24 k-points, light settings) on 4 vCPUs (Intel Xeon), summing to 2.2 min.", "r²SCAN+U+rVV10 single point, 18 runs (spin-polarised): from 8 s (28 atoms, 12 k-points, light settings) to 21 s (14 atoms, 120 k-points) on 16 vCPUs (Intel Xeon), summing to 4.0 min.", "r²SCAN+U+rVV10 relaxation, 4 runs (14 atoms, spin-polarised): from 8 s (30 k-points, 2 steps) to 44 s (20 k-points, 14 steps) on 16 vCPUs (Intel Xeon), summing to 80 s.", "r²SCAN+U+rVV10 single point with band energies, 3 runs (14 atoms, 120 k-points, spin-polarised): from 27 s (bands at 74 k-points) to 91 s (bands at 45 k-points) on 16 vCPUs (Intel Xeon), summing to 2.4 min.", "Together these used 2.2 vCPU-hours."]}}